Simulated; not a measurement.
{"formula": "HfSi", "space_group": "Pnma", "property": "relaxed structure and ground state", "method": {"name": "OFR2", "program": "VASP 6.6.1", "in_general": "The crystal is relaxed with density functional theory in VASP, a plane-wave PAW code, using OFR2, a meta-GGA functional that takes the density's Laplacian in place of the orbitals' kinetic energy, with spin. DFT starts from a learned potential's guess (PET-MAD or PET-OMat) where that lies near the starting structure, and from the starting structure too where the guess goes far. A few collinear magnetic orders are tried wherever a moment survives, and the relaxation keeps the starting symmetry unless such an order lowers it. All this is at 0 K, for perfectly ordered crystals, without zero-point energy, spin–orbit coupling, a Hubbard U or long-range dispersion forces. VASP gives the energies, forces and stresses, and our own optimiser moves the atoms and the cell, with the stress corrected for the finite cutoff. In our tests 14 of 17 magnets with up to four atoms gave a result, for 4 to 38 core-hours each, and most larger ones hadn't after three hours on 16 CPUs. Its stress missed its energy's slope by enough to move the volumes of elemental H, Mn and Fe by 4 to 5%, and its forces on Zr were noisy by up to 0.08 eV/Å. Two elements that it doesn't take here converged in it to energies that seem too low by over 0.1 eV per atom, and a compound could do the same.", "caveats": ["In our tests this functional took one or more elements, which it isn't run on, to energies that seem too low by over 0.1 eV per atom. A compound could do the same."]}, "structure": {"cell": {"a": 6.84, "b": 3.767, "c": 5.206}, "sites": [["Hf", "4c", 0.1756, 0.25, 0.126], ["Si", "4c", 0.0432, 0.25, 0.6399]], "relaxed_in": "OFR2", "starting_structure": "a measured one from the Crystallography Open Database", "before_relaxation": {"space_group": "Pnma", "cell": {"a": 6.889, "b": 3.772, "c": 5.223}, "sites": [["Hf", "4c", 0.178, 0.25, 0.124], ["Si", "4c", 0.04, 0.25, 0.63]]}}, "values": {"volume_Å3_per_atom": 16.77, "density_g_per_cm3": 10.23, "formation_energy_eV_per_atom": -0.796, "band_gap_eV": 0.0, "magnetic_order": "none"}, "measured": ["Measured at an unlisted temperature: a = 6.889 Å, b = 3.772 Å and c = 5.223 Å (Russian Metallurgy, page 128, 1969; COD 1538648). The relaxed volume is 1.2% smaller. In the measured cell, the relaxed fractional coordinates put every atom within 0.06 Å of its measured place. One Si atom's 2 nearest Si in the measured crystal lie at a mean of 2.39 Å, and in the relaxed one the same atoms lie at a mean of 2.45 Å. Either the calculation or the measurement may be at fault, since published coordinates are often much less sure than the cell."], "notes_on_the_results": {"notes": ["Relaxed HfSi: space group Pnma, 8 atoms in the primitive cell, 16.77 Å³ per atom, 10.23 g/cm³", "Neighbours: Hf has 7 Si at 2.69 to 2.87 Å and 8 Hf (2 at 3.32, 4 at 3.37 and 2 at 3.66 Å). Si has 2 Si at 2.45 Å and 7 Hf at 2.69 to 2.87 Å.", "Formation energy: −0.796 eV per atom, from hcp Hf (space group P6_3/mmc) and Si (space group Fd-3m).", "Magnetism: no moments. No lower state came from starting with parallel spins.", "Band gap (OFR2): none, as the valence and conduction bands overlap, by at least 0.55 eV. The density of states at the Fermi level, averaged over about 0.1 eV, is 0.20 per eV per atom."]}, "run_times": {"this_calculation": ["VASP, OFR2 single point, 3 runs (8 atoms, light settings): from 94 s (36 k-points, spin-polarised) to 1.9 min (168 k-points, spin-polarised) on 4 vCPUs, summing to 5.0 min.", "VASP, OFR2 single point (8 atoms, 360 k-points): 83 s on 16 vCPUs (Intel Xeon).", "The learned potential PET-OMat, finite-difference Hessian to precondition DFT's relaxation, 2 runs (8 atoms): 8 to 9 s each on 4 vCPUs.", "VASP, OFR2 relaxation, 2 runs (8 atoms): 3.1 min (144 k-points, 4 steps) and 3.4 min (360 k-points, 3 steps) on 16 vCPUs (AMD EPYC).", "VASP, OFR2 single point with band energies (8 atoms, 336 k-points, bands at 738 k-points): 7.8 min on 16 vCPUs (AMD EPYC).", "Together these used 4.6 vCPU-hours."]}}